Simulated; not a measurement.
{"material": "amorphous Ga₂O₃ on GaAs", "family": "amorphous insulators on silicon, germanium and other cubic channels", "design": {"channel": "GaAs", "host": "Ga", "guest": null, "share": 0.5, "nitrogen": 0}, "what": "band alignment of amorphous Ga₂O₃ and GaAs(001), as the mean of 10 stacks", "method": "A stack is periodic, with two abrupt interfaces on GaAs(001), and has no native oxide, interlayer, hydrogen or fixed charge. Both of the channel's faces end in Ga. The insulator has just enough extra anions to take the electrons of the faces' cut bonds. The insulator was melted and quenched between the faces by the learned potential PET-MAD, with every mass set to 25 u, under restraints that keep the channel whole, its back bonds free of anions, the anions apart and the film unpolarised. Then r²SCAN relaxed it for up to about eight steps at one k-point, with the channel's inner planes held, and lined up the two sides by the potentials at their atoms. The insulator's edges are medians over 6 cells of the glass alone, which PET-MAD quenched and r²SCAN relaxed. They are from PBE0 with 1/ε∞ of exact exchange, in one snapshot of PET-MAD's zero-point and 300 K vibrations. The channel's edges are HSE06's at r²SCAN's lattice, with the valence edge raised as spin–orbit coupling raises r²SCAN's. The code is our DFT code, but for the channel's lattice and spin–orbit shift and the glass's ε∞, which are VASP's. The optical permittivity is from r²SCAN in VASP.", "check_against_measurements": {"summary": "This method failed its check, against internal photoemission from one group on 12 channels and photoemission from seven groups on silicon. Between channels, a change in the insulator's conduction edge over the channel's valence edge was 0.68 eV off (root mean square), where 0.5 was allowed and predicting no change gives 0.70. A change of insulator was 0.69 eV off for electrons, against 0.64, and 0.87 for holes, against 0.92. Without silica, both were about twice as far off as predicting no change. Against internal photoemission, the conduction edges of insulators other than silica lay 0.5 eV too low on silicon, on average, and 0.5 eV too high on germanium. Barriers for holes were 0.7 eV too high on average, and Al₂O₃'s and HfO₂'s on silicon 0.9 to 2.3 eV too high. Nine of the alloy channels weren't compared, SiGe among them. The channel's gap, which the barrier for electrons subtracts, is unchecked, as are the density, the permittivity and the bonds.", "properties": {}}, "caveats": ["The potential feels no long-range field, and it sets where the ions near the interface end up, and so the interface's dipole. Melting eight pairs again in r²SCAN moved their mean barriers by up to 0.7 eV, and the standard errors leave that out.", "A stack has a gap if r²SCAN gives it over 0.3 eV at its one k-point. The others are averaged in, and the mean is unsound if they are the majority.", "By our own rule, a cell is partly crystallised if its cations' strongest Bragg peak is over half a perfect crystal's. Glassy ones have 0.15 to 0.4 of it, and some lie between.", "The hybrid's gaps of these glasses can miss those of real films by about 2 eV either way. Silica's is 9.9 eV against a measured 8.9 (Afanas'ev and Stesmans, 2000)."], "percent_of_stacks_with_a_gap": 100.0, "channel_gap_ev": 1.231, "values": {"electron_barrier_ev": 0.021, "hole_barrier_ev": 3.433, "insulator_gap_ev": 4.686, "density_g_cm3": 4.987, "optical_permittivity": 3.396}, "standard_errors_of_sampling": {"electron_barrier_ev": 0.098, "hole_barrier_ev": 0.08, "insulator_gap_ev": 0.081, "density_g_cm3": 0.094, "optical_permittivity": 0.054}, "standard_deviation_between_stacks_ev": 0.243, "with_the_glass_edges_from": {"r2scan": {"electron_barrier_ev": -0.736, "hole_barrier_ev": 2.077}, "hse06": {"electron_barrier_ev": -0.386, "hole_barrier_ev": 2.882}, "dielectric_dependent_pbe0_at_rest": {"electron_barrier_ev": 0.093, "hole_barrier_ev": 3.586}}, "partly_crystallised_but_counted_with_the_rest": {"stacks": "0 of 10", "cells_of_the_glass": "0 of 6"}, "definitions": "The barrier for holes is the channel's valence edge less the insulator's, and that for electrons is the insulator's conduction edge less the channel's. By our own rule, the glass's valence edge passes over one filled level for every 20 anions, which in oxides usually puts it 0.2 to 0.7 eV under the highest, and with nitrogen can put it further. Its conduction edge passes over up to as many empty levels that are spread over fewer than ten atoms.", "run_times": ["r²SCAN and HSE06 on the channel's crystal in our DFT code (8 atoms): 46 s on 16 vCPUs (Intel Xeon).", "melt, quench and vibrations of the glass with PET-MAD, 6 runs (125 atoms): 2,142 to 2,286 s each on 4 vCPUs (AMD EPYC).", "r²SCAN relaxation of the glass in our DFT code, 6 runs (125 atoms): 135 to 645 s each on 16 vCPUs (AMD EPYC, Intel Xeon).", "levels of the glass in our DFT code, once with HSE06 and twice with dielectric-dependent PBE0, 6 runs (125 atoms): 434 to 827 s each on 16 vCPUs (AMD EPYC).", "melt and quench of the insulator on the channel with PET-MAD, 10 runs (255 atoms): 990 to 4,998 s each on 16 vCPUs (AMD EPYC).", "r²SCAN relaxation of the stack in our DFT code, 10 runs (255 atoms): 244 to 381 s each on 16 vCPUs (AMD EPYC, Intel Xeon)."]}